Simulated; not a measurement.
{"formula": "Bi3Al5S12", "space_group": "Ia-3d", "property": "lattice thermal conductivity", "of": {"temperature_K": 300}, "method": {"name": "the phonons' Boltzmann equation with three-phonon, four-phonon and isotope scattering, and wave-like tunnelling between branches, on forces from r²SCAN", "program": "The DFT code, phono3py 4.13 and FourPhonon 1.3, with our own scripts for the force constants", "known_error": "In our test of r²SCAN near 300 K on 7 crystals with such strongly damped phonons, it was typically a factor of 1.4 from the measured value, and mostly too low."}, "notes": ["The crystal is taken as perfectly ordered, and any mixing of its elements on one kind of site, as in a solid solution, would usually lower the conductivity, and greatly if their masses differ widely.", "The conductivity is a mean over directions, for the perfect lattice as it is at 0 K, whether or not that survives to this temperature.", "The force constants were fitted to the forces in 18 randomly displaced supercells, with Born charges found by perturbation theory with r²SCAN.", "The strongest bonds set the cubic forces' share, which says little of a loosely held atom.", "The carriers' medians are weighted by the heat that each mode carries, and that of the free path needn't be the product of the other two. These medians follow whichever modes still carry the heat, so more scattering can raise them.", "Branches are counted from the lowest at each wavevector.", "The phonons' mesh has 125 wavevectors, and a listed mode's share of the heat is that of all its equivalent wavevectors together. The modes nearest Γ also stand for the longer waves that the mesh misses, so their shares, and those of the lowest frequencies, depend on the mesh.", "Tunnelling between branches is in the conductivity, and is left out of the shares of the heat and of the medians.", "Wavevectors q are in the reciprocal axes of the conventional cell.", "The vibrations are calculated without spin–orbit coupling, which can shift them with such heavy atoms.", "The remaining notes are on the crystal's structure and ground state.", "Without spin–orbit coupling, the gap in r²SCAN of a compound of Pb, Bi or Po can be far wider than the real one, as it is in PbTe and Bi₂Te₃.", "With spin–orbit coupling a gap in r²SCAN is usually too narrow, so it needn't be nearer the real one than the gap without."], "caution": "Some of these results are doubtful; see the notes after them.", "structure": {"cell": {"a": 15.046}, "sites": [["Bi", "24c", 0.125, 0, 0.25], ["Al", "16a", 0, 0, 0], ["Al", "24d", 0.375, 0, 0.25], ["S", "96h", 0.0302, 0.0551, 0.6482]], "relaxed_in": "r²SCAN", "starting_structure": "a calculated one from the Alexandria database"}, "values": {"conductivity_W_per_m_K": 0.86, "isotopically_pure_conductivity_W_per_m_K": 0.87, "conductivity_in_100_nm_grains_W_per_m_K": 0.82, "frequency_below_which_heat_is_carried_in_100_nm_grains_cm-1": {"50%": 65, "90%": 297}, "percent_of_heat_by_the_lowest_three_branches_in_100_nm_grains": 28, "lattice_thermal_diffusivity_mm2_per_s": 0.5, "isochoric_heat_capacity_MJ_per_m3_K": 1.72, "heat_carriers": {"median_free_path_nm": 2.2, "median_speed_km_per_s": 1.5, "median_lifetime_ps": 2.0, "percent_of_heat_capacity_that_carries_half_the_heat": 1.4}, "frequency_below_which_heat_is_carried_cm-1": {"50%": 51, "90%": 283}, "percent_of_heat_by_frequency_cm-1": {"0 to 50": 49, "50 to 100": 18, "100 to 150": 10, "150 to 200": 6, "200 to 250": 5, "250 to 300": 5, "300 to 350": 2, "350 to 400": 2, "over 400": 4}, "percent_of_heat_by_branch": {"1": 19, "2": 17, "3": 0, "4": 0, "5": 0, "6": 0, "7 to 240": 63}, "modes_that_carry_the_most_heat": [{"branch": 1, "at": "q = (1/5, 1/5, 0)", "equivalent_wavevectors": 12, "frequency_cm-1": 15, "speed_km_per_s": 2.2, "lifetime_ps": 21, "percent_of_heat": 15.6}, {"branch": 2, "at": "q = (1/5, 1/5, 0)", "equivalent_wavevectors": 12, "frequency_cm-1": 18, "speed_km_per_s": 2.4, "lifetime_ps": 17, "percent_of_heat": 15.6}, {"branch": 15, "at": "q = (2/5, 0, 0)", "equivalent_wavevectors": 6, "frequency_cm-1": 42, "speed_km_per_s": 3.3, "lifetime_ps": 4.8, "percent_of_heat": 3.3}, {"branch": 21, "at": "q = (2/5, 1/5, 1/5)", "equivalent_wavevectors": 24, "frequency_cm-1": 52, "speed_km_per_s": 2.9, "lifetime_ps": 1.4, "percent_of_heat": 2.9}, {"branch": 1, "at": "q = (2/5, 1/5, 1/5)", "equivalent_wavevectors": 24, "frequency_cm-1": 25, "speed_km_per_s": 1.2, "lifetime_ps": 6.9, "percent_of_heat": 2.2}, {"branch": 12, "at": "q = (3/5, 1/5, 0)", "equivalent_wavevectors": 24, "frequency_cm-1": 37, "speed_km_per_s": 1.3, "lifetime_ps": 5.7, "percent_of_heat": 2.0}, {"branch": 2, "at": "q = (2/5, 1/5, 1/5)", "equivalent_wavevectors": 24, "frequency_cm-1": 25, "speed_km_per_s": 1.0, "lifetime_ps": 3.9, "percent_of_heat": 0.9}, {"branch": 38, "at": "q = (2/5, 1/5, 1/5)", "equivalent_wavevectors": 24, "frequency_cm-1": 80, "speed_km_per_s": 1.3, "lifetime_ps": 2.3, "percent_of_heat": 0.8}], "heat_capacity_weighted_anharmonic_linewidth_percent_of_frequency": 6.6, "cubic_forces_at_classical_thermal_displacements_percent_of_harmonic": 17, "four_phonon_percent_of_heat_carrying_phonons_scattering": 11, "tunnelling_percent_of_conductivity": 68}, "ground_state": {"method": "r²SCAN", "program": "dft", "energy_above_hull_meV_per_atom": 24, "magnetic_order": "none"}, "notes_on_the_results": {"notes": ["The conductivity would be 7% higher without four-phonon scattering, and unchanged in the relaxation-time approximation.", "Our own correction for the longest sound waves, which phono3py's mesh samples poorly, gives 5% of the conductivity.", "The grains' walls are taken to scatter every phonon. The conductivity in grains includes 0.59 W/(m K) of tunnelling, which was calculated again with the walls' scattering added to the modes' widths.", "Tunnelling isn't calculated again for the mean values without four-phonon scattering and with one isotope of each element, but is held at 0.59 W/(m K).", "By the fitted force constants, the lowest optical mode at Γ is 29 cm⁻¹, with 96% of its kinetic energy on Bi; and the lowest mode of the waves that double the cell, at H, is 25 cm⁻¹, with 98% of its kinetic energy on Bi. Under 40 cm⁻¹ the fit can be off by tens of cm⁻¹, and can hide a weak instability. A mode can be low because its atoms are heavy, so these shares needn't show which atom is held most loosely.", "At 300 K its phonons are strongly damped. Heat then also shifts their frequencies, which is left out, and can change the value by a third or more.", "A separate calculation of its harmonic spectrum, by frozen waves, found no imaginary mode at its own wavevectors.", "The remaining notes are on the crystal's structure and ground state.", "The ground state's band edges weren't searched for again with spin–orbit coupling, so its gap with that may be too wide."]}, "run_times": {"this_property": ["Drawing of randomly displaced supercells: 7 s on 4 vCPUs (AMD EPYC).", "r²SCAN single point, 22 runs: from 56 s (400 atoms, 1 k-point) to 4.3 min (240 atoms, 2×2×2 k-mesh) on 16 vCPUs, summing to 46 min.", "r²SCAN DFPT permittivity and Born charges with their ground state (80 atoms, 2×2×2 k-mesh, further k-points of its own for the field's response): 46 s on 16 vCPUs (AMD EPYC).", "phono3py and FourPhonon, phonon Boltzmann transport with three-phonon scattering and randomly sampled four-phonon processes, after a fit of force constants to given forces (80 atoms, 125 three-phonon q-points): 14 min on 16 vCPUs (AMD EPYC).", "Together these used 16 vCPU-hours."]}}